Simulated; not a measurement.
{"material": "TaAl₃ on BP(110)", "family": "metallic compounds on III–V and II–VI semiconductors", "design": {"semiconductor": "BP", "face": "(110)", "contact": "TaAl3"}, "name": "TaAl₃ on BP(110)", "semiconductor": "BP", "semiconductor_face": "(110)", "contact": "TaAl3", "contact_structure": "relaxed from COD 4312726", "contact_space_group": "I4/mmm", "spin": "none, so any magnetic order is left out", "terminating_element": null, "segregated_element": null, "method": "Periodic cells of alternating semiconductor and contact, each with two interfaces and its own orientation of the contact, which takes the strain. The learned potential PET-MAD chose each cell's endings and arrangement. Our DFT code then relaxed all but the semiconductor's middle in r²SCAN (PAW, 480 eV). A barrier joins r²SCAN's Fermi level to the bulk's HSE06 band edges through the electrostatic potential in that middle, with spin–orbit coupling in the valence edge. It and the interface energy are means of the cell's two interfaces. The interface energy is against the bulk semiconductor and the strained contact, whose strain energy is the learned potential's, at the chemical potentials given, which are in the middle of any range that is left free, and against the pure element for any added atoms. That with no reservoir has each cell at the potentials that favour it least, of those that the two crystals allow. A relaxation has settled once its forces are under 0.12 eV/Å and the next step promises under 0.03 eV, or once they are under 0.35 eV/Å and two steps have gained under 0.03 eV.", "check_against_measurements": {"summary": "This method failed its comparison with measurements on such contacts. Against 47 published barriers of cleanly laid contacts on III–V crystals, nearly all pure metals and two on an antimony-covered face, it was 0.30 eV off (root mean square), and 0.19 eV too low on average. The difference between two contacts on one crystal was 0.22 eV off, which is worse than the 0.17 eV of predicting none, though the difference between two semiconductors under one metal did beat that. These compounds, the ordered alloys and interface energies are unchecked. So these values are this method's, and aren't known to be a real contact's.", "properties": {}}, "notes": ["every interface is clean and at 0 K; the search lets the outer 3 to 4 Å of each crystal mix, which for a reactive metal can take up most or all of the contact, as that may be only 11 Å thick", "the search is short and can miss the lowest arrangement, and the barriers have no image lowering or band bending", "the k-mesh is shifted to leave out the zone's centre, so states at a band's very edge aren't sampled; a negative barrier means that the Fermi level lies in the band, and its size is rough", "VASP supplied the band edges' small steps from the k-mesh to the true extrema, and the spin–orbit shift"], "electron_barrier_eV": 1.29, "hole_barrier_eV": 0.66, "hse06_band_gap_eV": 1.95, "interface_energy_J_per_m2": 1.9, "interface_energy_with_no_reservoir_J_per_m2": 2.14, "values_are": "means over the cells", "cells_without_a_result": 0, "barrier_standard_error_eV": 0.11, "barrier_standard_error_is": "from these cells' scatter", "chemical_potentials_against_the_elements_eV": {"B": -0.48, "P": -0.48, "Ta": -0.74, "Al": -0.25}, "cells": [{"contact_face": "(001)", "contact_strains_percent": [4.0, -5.0], "area_angstrom2": 72.6, "formula": "Al55B60P60Ta15", "electron_barrier_eV": 1.4, "hole_barrier_eV": 0.55, "interface_energy_J_per_m2": 1.83, "k_mesh": [6, 2, 1], "largest_force_eV_per_angstrom": 0.047, "relaxation_settled": true, "thickest_mixed_layer_angstrom": 0.0, "contact_atoms": 70, "contact_atoms_over_3.6_angstrom_from_the_semiconductors": 50, "structure_from_the_learned_potential": {"lattice_angstrom": [[3.205, 4.532, 0.0], [-9.614, 9.064, 0.0], [-1.617, 2.252, 34.499]], "species": ["Al", "Al", "Al", "Ta", "Ta", "Al", "Al", "Ta", "Ta", "Ta", "Al", "Al", "Al", "Al", "Al", "Al", "Al", "Al", "Al", "Al", "B", "P", "B", "B", "B", "B", "P", "P", "P", "P", "P", "P", "P", "P", "P", "B", "B", "B", "B", "B", "B", "P", "B", "P", "B", "P", "B", "P", "B", "P", "B", "P", "B", "P", "B", "P", "B", "P", "B", "P", "B", "P", "B", "P", "B", "P", "B", "P", "B", "P", "B", "P", "B", "P", "B", "P", "B", "P", "B", "P", "B", "P", "B", "P", "B", "P", "B", "P", "B", "P", "B", "P", "B", "P", "B", "P", "B", "P", "B", "P", "B", "P", "B", "P", "B", "P", "B", "P", "B", "P", "B", "P", "B", "P", "B", "P", "B", "P", "B", "P", "B", "B", "B", "B", "B", "P", "P", "P", "P", "P", "P", "P", "P", "P", "B", "B", "B", "P", "B", "B", "Al", "Al", "Al", "Al", "Al", "Al", "Al", "Al", "Al", "Al", "Ta", "Ta", "Ta", "Al", "Al", "Ta", "Ta", "Al", "Al", "Al", "Al", "Al", "Al", "Al", "Al", "Al", "Al", "Al", "Al", "Al", "Ta", "Ta", "Ta", "Ta", "Ta", "Al", "Al", "Al", "Al", "Al", "Al", "Al", "Al", "Al", "Al", "Al", "Al", "Al", "Al", "Al"], "cartesian_positions_angstrom": [[-4.117, 9.579, -13.084], [0.34, 6.812, -12.973], [1.022, 3.23, -12.97], [-5.717, 7.298, -13.0], [-0.578, 0.968, -13.003], [-3.444, 5.99, -12.963], [-7.956, 8.646, -12.95], [-6.371, 10.915, -12.99], [-1.846, 8.254, -12.969], [-1.239, 4.539, -12.945], [-6.61, 12.831, -11.057], [-3.74, 7.942, -11.043], [-3.18, 4.176, -11.0], [-1.054, 2.614, -10.95], [-4.519, 11.17, -10.942], [-6.143, 8.993, -10.927], [-1.582, 6.368, -10.917], [-8.222, 10.543, -10.878], [0.635, 4.965, -10.812], [-5.274, 5.684, -10.788], [-1.608, 2.308, -8.816], [0.068, 3.442, -8.808], [-8.022, 11.285, -8.801], [-4.836, 6.737, -8.802], [-1.577, 6.799, -8.787], [-4.781, 11.371, -8.781], [-6.421, 12.406, -8.775], [-3.203, 3.416, -8.768], [-6.381, 7.95, -8.77], [-3.211, 7.857, -8.763], [1.624, 5.681, -7.252], [-4.791, 10.204, -7.241], [-8.016, 10.177, -7.229], [-1.593, 5.67, -7.227], [-4.823, 5.644, -7.218], [-0.005, 0.003, -7.211], [-3.218, 9.059, -7.203], [-3.2, 4.561, -7.191], [0.009, 4.566, -7.193], [-6.392, 9.09, -7.188], [-4.8, 11.335, -5.615], [-6.403, 7.938, -5.607], [-1.596, 6.801, -5.61], [-3.199, 3.405, -5.61], [-4.812, 6.79, -5.61], [-3.209, 7.922, -5.608], [1.602, 2.258, -5.616], [-6.413, 12.46, -5.614], [-1.594, 2.274, -5.62], [0.01, 3.406, -5.613], [-6.409, 9.064, -4.006], [-4.807, 10.197, -4.006], [-3.205, 4.532, -4.006], [-1.602, 5.665, -4.006], [-3.205, 9.064, -4.006], [-4.807, 5.665, -4.006], [0.0, 0.0, -4.006], [-8.012, 10.197, -4.006], [0.0, 4.532, -4.006], [1.602, 5.665, -4.006], [-4.807, 11.33, -2.403], [-6.409, 7.931, -2.403], [-1.602, 6.798, -2.403], [-3.205, 3.399, -2.403], [-4.807, 6.798, -2.403], [-3.205, 7.931, -2.403], [1.602, 2.266, -2.403], [-6.409, 12.463, -2.403], [-1.602, 2.266, -2.403], [0.0, 3.399, -2.403], [-6.409, 9.064, -0.801], [-4.807, 10.197, -0.801], [-3.205, 4.532, -0.801], [-1.602, 5.665, -0.801], [-3.205, 9.064, -0.801], [-4.807, 5.665, -0.801], [0.0, 0.0, -0.801], [-8.012, 10.197, -0.801], [0.0, 4.532, -0.801], [1.602, 5.665, -0.801], [-4.807, 11.33, 0.801], [-6.409, 7.931, 0.801], [-1.602, 6.798, 0.801], [-3.205, 3.399, 0.801], [-4.807, 6.798, 0.801], [-3.205, 7.931, 0.801], [1.602, 2.266, 0.801], [-6.409, 12.463, 0.801], [-1.602, 2.266, 0.801], [0.0, 3.399, 0.801], [-6.409, 9.064, 2.403], [-4.807, 10.197, 2.403], [-3.205, 4.532, 2.403], [-1.602, 5.665, 2.403], [-3.205, 9.064, 2.403], [-4.807, 5.665, 2.403], [0.0, 0.0, 2.403], [-8.012, 10.197, 2.403], [0.0, 4.532, 2.403], [1.602, 5.665, 2.403], [-4.807, 11.33, 4.006], [-6.409, 7.931, 4.006], [-1.602, 6.798, 4.006], [-3.205, 3.399, 4.006], [-4.807, 6.798, 4.006], [-3.205, 7.931, 4.006], [1.602, 2.266, 4.006], [-6.409, 12.463, 4.006], [-1.602, 2.266, 4.006], [0.0, 3.399, 4.006], [-6.42, 9.053, 5.611], [-4.818, 10.185, 5.608], [-3.201, 4.538, 5.621], [-1.597, 5.669, 5.614], [-3.204, 9.065, 5.611], [-4.806, 5.668, 5.61], [0.002, 0.002, 5.616], [-8.01, 10.201, 5.607], [-0.005, 4.522, 5.615], [1.594, 5.66, 5.614], [-1.602, 6.829, 7.193], [1.61, 2.288, 7.189], [-4.812, 6.823, 7.193], [-4.83, 11.319, 7.204], [-1.616, 2.263, 7.212], [-6.436, 7.905, 7.219], [-0.015, 3.374, 7.228], [-3.204, 7.932, 7.226], [-6.402, 12.466, 7.242], [-3.191, 3.411, 7.253], [-4.827, 10.112, 8.762], [-7.997, 10.21, 8.77], [-4.818, 5.674, 8.768], [1.579, 5.599, 8.775], [0.014, 0.036, 8.781], [-3.192, 9.059, 8.784], [-6.453, 8.997, 8.801], [-1.546, 5.702, 8.808], [-0.024, 4.481, 8.798], [-3.222, 4.571, 8.815], [-6.882, 7.949, 10.785], [-0.984, 7.213, 10.806], [-0.216, 3.732, 10.873], [-3.198, 8.621, 10.912], [-7.751, 11.244, 10.925], [-9.337, 8.888, 10.938], [-2.667, 4.859, 10.947], [-4.796, 6.428, 11.001], [-5.348, 10.21, 11.04], [1.394, 6.021, 11.057], [-2.851, 6.794, 12.941], [-3.454, 10.51, 12.968], [1.633, 4.104, 12.985], [0.048, 1.833, 12.947], [-5.054, 8.247, 12.961], [-7.324, 9.556, 12.998], [-2.19, 3.219, 13.0], [-0.59, 5.481, 12.969], [-4.475, 4.533, 12.973], [-5.724, 11.836, 13.089], [-2.521, 5.02, 15.123], [1.319, 5.926, 15.126], [-7.645, 11.364, 15.136], [-7.001, 7.751, 15.136], [-3.157, 8.647, 15.11], [-0.919, 7.284, 15.127], [-0.277, 3.658, 15.125], [-9.251, 9.122, 15.142], [-5.397, 10.001, 15.146], [-4.76, 6.383, 15.117], [-5.079, 8.192, 17.248], [-4.447, 4.57, 17.248], [-0.601, 5.478, 17.248], [0.042, 1.857, 17.248], [-5.723, 11.825, 17.249], [-2.841, 6.835, 17.25], [-2.203, 3.211, 17.25], [1.646, 4.122, 17.251], [-7.324, 9.558, 17.251], [-3.481, 10.459, 17.25], [-4.764, 6.38, 19.378], [-0.921, 7.283, 19.366], [-0.281, 3.658, 19.37], [-9.256, 9.117, 19.354], [-5.401, 9.998, 19.352], [-3.158, 8.647, 19.384], [-2.522, 5.021, 19.371], [1.318, 5.929, 19.37], [-7.648, 11.362, 19.36], [-7.004, 7.749, 19.36]]}, "structure_relaxed_in_r2scan": {"lattice_angstrom": [[3.205, 4.532, 0.0], [-9.614, 9.064, 0.0], [-1.626, 2.237, 34.565]], "species": ["Al", "Al", "Al", "Ta", "Ta", "Al", "Al", "Ta", "Ta", "Ta", "Al", "Al", "Al", "Al", "Al", "Al", "Al", "Al", "Al", "Al", "B", "P", "B", "B", "B", "B", "P", "P", "P", "P", "P", "P", "P", "P", "P", "B", "B", "B", "B", "B", "B", "P", "B", "P", "B", "P", "B", "P", "B", "P", "B", "P", "B", "P", "B", "P", "B", "P", "B", "P", "B", "P", "B", "P", "B", "P", "B", "P", "B", "P", "B", "P", "B", "P", "B", "P", "B", "P", "B", "P", "B", "P", "B", "P", "B", "P", "B", "P", "B", "P", "B", "P", "B", "P", "B", "P", "B", "P", "B", "P", "B", "P", "B", "P", "B", "P", "B", "P", "B", "P", "B", "P", "B", "P", "B", "P", "B", "P", "B", "P", "B", "B", "B", "B", "B", "P", "P", "P", "P", "P", "P", "P", "P", "P", "B", "B", "B", "P", "B", "B", "Al", "Al", "Al", "Al", "Al", "Al", "Al", "Al", "Al", "Al", "Ta", "Ta", "Ta", "Al", "Al", "Ta", "Ta", "Al", "Al", "Al", "Al", "Al", "Al", "Al", "Al", "Al", "Al", "Al", "Al", "Al", "Ta", "Ta", "Ta", "Ta", "Ta", "Al", "Al", "Al", "Al", "Al", "Al", "Al", "Al", "Al", "Al", "Al", "Al", "Al", "Al", "Al"], "cartesian_positions_angstrom": [[-4.077, 9.645, -13.147], [0.36, 6.833, -12.959], [1.027, 3.24, -12.922], [-5.667, 7.358, -13.047], [-0.569, 0.977, -13.027], [-3.418, 6.042, -12.919], [-7.94, 8.652, -12.905], [-6.359, 10.931, -12.996], [-1.811, 8.306, -12.992], [-1.231, 4.566, -12.959], [-6.6, 12.869, -11.037], [-3.655, 8.12, -11.035], [-3.167, 4.23, -10.974], [-1.004, 2.618, -10.958], [-4.527, 11.142, -10.944], [-6.143, 8.957, -10.918], [-1.592, 6.421, -10.927], [-8.183, 10.522, -10.866], [0.6, 4.996, -10.712], [-5.203, 5.826, -10.796], [-1.622, 2.318, -8.83], [0.063, 3.429, -8.78], [-8.03, 11.284, -8.794], [-4.852, 6.723, -8.766], [-1.582, 6.808, -8.776], [-4.77, 11.383, -8.776], [-6.424, 12.392, -8.763], [-3.215, 3.42, -8.765], [-6.374, 7.942, -8.748], [-3.24, 7.827, -8.751], [1.619, 5.679, -7.243], [-4.792, 10.201, -7.226], [-8.02, 10.17, -7.216], [-1.598, 5.663, -7.218], [-4.838, 5.625, -7.196], [-0.01, -0.001, -7.208], [-3.227, 9.043, -7.196], [-3.206, 4.555, -7.183], [0.007, 4.568, -7.181], [-6.391, 9.094, -7.182], [-4.802, 11.335, -5.616], [-6.403, 7.936, -5.603], [-1.601, 6.798, -5.611], [-3.202, 3.402, -5.608], [-4.819, 6.784, -5.604], [-3.215, 7.916, -5.604], [1.598, 2.255, -5.615], [-6.415, 12.456, -5.611], [-1.598, 2.273, -5.621], [0.009, 3.405, -5.607], [-6.409, 9.064, -4.006], [-4.807, 10.197, -4.006], [-3.205, 4.532, -4.006], [-1.602, 5.665, -4.006], [-3.205, 9.064, -4.006], [-4.807, 5.665, -4.006], [0.0, 0.0, -4.006], [-8.012, 10.197, -4.006], [0.0, 4.532, -4.006], [1.602, 5.665, -4.006], [-4.807, 11.33, -2.403], [-6.409, 7.931, -2.403], [-1.602, 6.798, -2.403], [-3.205, 3.399, -2.403], [-4.807, 6.798, -2.403], [-3.205, 7.931, -2.403], [1.602, 2.266, -2.403], [-6.409, 12.463, -2.403], [-1.602, 2.266, -2.403], [0.0, 3.399, -2.403], [-6.409, 9.064, -0.801], [-4.807, 10.197, -0.801], [-3.205, 4.532, -0.801], [-1.602, 5.665, -0.801], [-3.205, 9.064, -0.801], [-4.807, 5.665, -0.801], [0.0, 0.0, -0.801], [-8.012, 10.197, -0.801], [0.0, 4.532, -0.801], [1.602, 5.665, -0.801], [-4.807, 11.33, 0.801], [-6.409, 7.931, 0.801], [-1.602, 6.798, 0.801], [-3.205, 3.399, 0.801], [-4.807, 6.798, 0.801], [-3.205, 7.931, 0.801], [1.602, 2.266, 0.801], [-6.409, 12.463, 0.801], [-1.602, 2.266, 0.801], [0.0, 3.399, 0.801], [-6.409, 9.064, 2.403], [-4.807, 10.197, 2.403], [-3.205, 4.532, 2.403], [-1.602, 5.665, 2.403], [-3.205, 9.064, 2.403], [-4.807, 5.665, 2.403], [0.0, 0.0, 2.403], [-8.012, 10.197, 2.403], [0.0, 4.532, 2.403], [1.602, 5.665, 2.403], [-4.807, 11.33, 4.006], [-6.409, 7.931, 4.006], [-1.602, 6.798, 4.006], [-3.205, 3.399, 4.006], [-4.807, 6.798, 4.006], [-3.205, 7.931, 4.006], [1.602, 2.266, 4.006], [-6.409, 12.463, 4.006], [-1.602, 2.266, 4.006], [0.0, 3.399, 4.006], [-6.423, 9.05, 5.603], [-4.818, 10.181, 5.603], [-3.201, 4.539, 5.619], [-1.594, 5.67, 5.606], [-3.205, 9.064, 5.609], [-4.806, 5.666, 5.606], [0.003, 0.005, 5.615], [-8.007, 10.202, 5.602], [-0.007, 4.52, 5.614], [1.595, 5.656, 5.61], [-1.597, 6.834, 7.177], [1.618, 2.295, 7.18], [-4.811, 6.818, 7.181], [-4.832, 11.308, 7.193], [-1.616, 2.263, 7.206], [-6.442, 7.889, 7.192], [-0.013, 3.369, 7.213], [-3.204, 7.926, 7.214], [-6.397, 12.465, 7.223], [-3.191, 3.412, 7.24], [-4.846, 10.088, 8.746], [-7.982, 10.204, 8.744], [-4.821, 5.68, 8.76], [1.584, 5.59, 8.759], [0.033, 0.049, 8.774], [-3.189, 9.068, 8.772], [-6.46, 8.985, 8.763], [-1.543, 5.694, 8.775], [-0.024, 4.483, 8.79], [-3.225, 4.584, 8.824], [-6.818, 8.075, 10.788], [-1.019, 7.242, 10.712], [-0.185, 3.707, 10.859], [-3.208, 8.67, 10.922], [-7.76, 11.206, 10.918], [-9.346, 8.857, 10.939], [-2.621, 4.864, 10.952], [-4.783, 6.478, 10.971], [-5.271, 10.368, 11.029], [1.396, 6.052, 11.033], [-2.851, 6.81, 12.955], [-3.429, 10.552, 12.988], [1.636, 4.112, 12.991], [0.055, 1.834, 12.901], [-5.037, 8.288, 12.913], [-7.287, 9.602, 13.043], [-2.188, 3.221, 13.022], [-0.593, 5.484, 12.916], [-4.464, 4.545, 12.952], [-5.697, 11.888, 13.142], [-2.52, 5.024, 15.122], [1.323, 5.948, 15.136], [-7.631, 11.39, 15.147], [-6.975, 7.792, 15.147], [-3.145, 8.662, 15.129], [-0.922, 7.286, 15.146], [-0.268, 3.684, 15.145], [-9.238, 9.152, 15.173], [-5.374, 10.033, 15.174], [-4.752, 6.396, 15.133], [-5.056, 8.209, 17.28], [-4.454, 4.578, 17.28], [-0.582, 5.487, 17.28], [0.047, 1.877, 17.28], [-5.707, 11.851, 17.28], [-2.83, 6.831, 17.279], [-2.201, 3.231, 17.279], [1.655, 4.138, 17.279], [-7.306, 9.583, 17.28], [-3.468, 10.484, 17.28], [-4.755, 6.392, 19.427], [-0.924, 7.283, 19.414], [-0.271, 3.68, 19.415], [-9.24, 9.148, 19.387], [-5.377, 10.029, 19.386], [-3.149, 8.657, 19.431], [-2.524, 5.021, 19.438], [1.32, 5.944, 19.423], [-7.634, 11.386, 19.413], [-6.978, 7.789, 19.413]]}}, {"contact_face": "(110)", "contact_strains_percent": [6.1, -1.1], "area_angstrom2": 72.6, "formula": "Al49B70P72Ta16", "electron_barrier_eV": 1.4, "hole_barrier_eV": 0.54, "interface_energy_J_per_m2": 1.98, "rough_electron_barriers_at_the_semiconductors_upper_and_lower_faces_from_the_field_in_its_middle_eV": [1.52, 1.28], "k_mesh": [6, 2, 1], "largest_force_eV_per_angstrom": 0.101, "relaxation_settled": true, "thickest_mixed_layer_angstrom": 0.5, "contact_atoms": 65, "contact_atoms_over_3.6_angstrom_from_the_semiconductors": 44, "structure_from_the_learned_potential": {"lattice_angstrom": [[3.205, 4.532, 0.0], [-9.614, 9.064, 0.0], [-3.256, 0.057, 38.26]], "species": ["Al", "Al", "Ta", "Ta", "Al", "Ta", "Al", "Al", "Al", "Al", "Al", "Al", "Ta", "Ta", "Al", "Al", "Al", "P", "Al", "B", "P", "P", "P", "B", "B", "B", "P", "P", "B", "P", "B", "P", "B", "B", "P", "B", "P", "B", "P", "B", "P", "P", "P", "B", "B", "B", "P", "P", "B", "B", "P", "B", "P", "B", "P", "B", "P", "B", "P", "B", "P", "B", "P", "B", "P", "B", "P", "B", "P", "B", "P", "B", "P", "B", "P", "B", "P", "B", "P", "B", "P", "B", "P", "B", "P", "B", "P", "B", "P", "B", "P", "B", "P", "B", "P", "B", "P", "B", "P", "B", "P", "B", "P", "B", "P", "B", "P", "B", "P", "B", "P", "B", "P", "B", "P", "B", "P", "B", "P", "B", "P", "B", "P", "B", "P", "B", "P", "B", "P", "P", "B", "P", "B", "B", "B", "P", "P", "B", "P", "B", "P", "P", "P", "B", "P", "B", "B", "B", "P", "B", "P", "B", "B", "P", "B", "P", "P", "B", "P", "P", "Al", "Al", "Al", "Ta", "Ta", "Al", "Al", "Al", "Al", "Al", "Al", "Ta", "Al", "Ta", "Ta", "Al", "Al", "Al", "Al", "Al", "Al", "Al", "Al", "Al", "Al", "Al", "Ta", "Ta", "Ta", "Al", "Al", "Al", "Al", "Al", "Al", "Al", "Al", "Al", "Ta", "Ta", "Ta", "Al", "Al", "Al", "Al", "Al", "Al"], "cartesian_positions_angstrom": [[-0.564, 0.835, -15.236], [-2.726, 5.397, -15.221], [-1.084, 7.635, -15.198], [-6.587, 7.564, -15.062], [-4.992, 9.864, -14.998], [1.028, 3.114, -15.068], [-1.669, 3.115, -13.991], [-4.131, 7.481, -13.969], [-7.619, 9.858, -13.821], [-6.001, 12.203, -13.805], [-0.048, 5.372, -13.742], [-5.459, 5.194, -13.706], [-0.459, 0.935, -12.541], [-2.797, 5.546, -12.525], [-0.859, 7.609, -12.399], [-6.846, 7.523, -12.15], [1.201, 3.206, -12.125], [-3.13, 8.117, -12.015], [-1.368, 3.346, -11.523], [-6.398, 9.074, -10.601], [-8.049, 10.204, -10.581], [-4.765, 10.286, -10.58], [-4.715, 5.661, -10.492], [3.148, 4.563, -10.401], [-3.188, 9.116, -10.382], [-3.173, 4.47, -10.325], [-1.575, 5.631, -10.324], [1.534, 5.622, -10.322], [-0.013, 4.476, -10.287], [-6.39, 7.979, -8.928], [-4.786, 11.344, -8.897], [-6.411, 12.437, -8.888], [-4.773, 6.836, -8.878], [1.588, 2.244, -8.854], [-3.196, 7.968, -8.81], [-1.616, 6.825, -8.765], [-3.205, 3.378, -8.765], [-1.604, 2.27, -8.737], [0.006, 3.366, -8.734], [-6.389, 9.062, -7.263], [-4.801, 10.222, -7.258], [-4.808, 5.697, -7.243], [-8.002, 10.173, -7.251], [-6.404, 13.57, -7.24], [-3.201, 9.091, -7.214], [-3.216, 4.55, -7.196], [-1.605, 5.664, -7.185], [1.609, 5.642, -7.177], [0.001, 4.525, -7.164], [-4.8, 11.331, -5.626], [-6.403, 7.941, -5.634], [-1.607, 6.806, -5.596], [-3.207, 3.4, -5.604], [-4.804, 6.808, -5.618], [-3.205, 7.946, -5.613], [1.608, 2.251, -5.626], [-6.404, 12.454, -5.623], [-1.6, 2.265, -5.595], [0.005, 3.386, -5.588], [-6.409, 9.064, -4.006], [-4.807, 10.197, -4.006], [-3.205, 4.532, -4.006], [-1.602, 5.665, -4.006], [-3.205, 9.064, -4.006], [-4.807, 5.665, -4.006], [0.0, 0.0, -4.006], [-8.012, 10.197, -4.006], [0.0, 4.532, -4.006], [1.602, 5.665, -4.006], [-4.807, 11.33, -2.403], [-6.409, 7.931, -2.403], [-1.602, 6.798, -2.403], [-3.205, 3.399, -2.403], [-4.807, 6.798, -2.403], [-3.205, 7.931, -2.403], [1.602, 2.266, -2.403], [-6.409, 12.463, -2.403], [-1.602, 2.266, -2.403], [0.0, 3.399, -2.403], [-6.409, 9.064, -0.801], [-4.807, 10.197, -0.801], [-3.205, 4.532, -0.801], [-1.602, 5.665, -0.801], [-3.205, 9.064, -0.801], [-4.807, 5.665, -0.801], [0.0, 0.0, -0.801], [-8.012, 10.197, -0.801], [0.0, 4.532, -0.801], [1.602, 5.665, -0.801], [-4.807, 11.33, 0.801], [-6.409, 7.931, 0.801], [-1.602, 6.798, 0.801], [-3.205, 3.399, 0.801], [-4.807, 6.798, 0.801], [-3.205, 7.931, 0.801], [1.602, 2.266, 0.801], [-6.409, 12.463, 0.801], [-1.602, 2.266, 0.801], [0.0, 3.399, 0.801], [-6.409, 9.064, 2.403], [-4.807, 10.197, 2.403], [-3.205, 4.532, 2.403], [-1.602, 5.665, 2.403], [-3.205, 9.064, 2.403], [-4.807, 5.665, 2.403], [0.0, 0.0, 2.403], [-8.012, 10.197, 2.403], [0.0, 4.532, 2.403], [1.602, 5.665, 2.403], [-4.807, 11.33, 4.006], [-6.409, 7.931, 4.006], [-1.602, 6.798, 4.006], [-3.205, 3.399, 4.006], [-4.807, 6.798, 4.006], [-3.205, 7.931, 4.006], [1.602, 2.266, 4.006], [-6.409, 12.463, 4.006], [-1.602, 2.266, 4.006], [0.0, 3.399, 4.006], [-6.409, 9.072, 5.614], [-4.807, 10.206, 5.611], [-3.209, 4.53, 5.597], [-1.604, 5.655, 5.596], [-3.212, 9.064, 5.604], [-4.816, 5.665, 5.615], [0.002, -0.001, 5.621], [-8.01, 10.203, 5.626], [-0.003, 4.518, 5.623], [1.599, 5.656, 5.616], [-3.211, 3.39, 7.188], [-1.605, 6.786, 7.184], [-3.213, 7.919, 7.201], [-4.802, 11.346, 7.212], [-4.827, 6.804, 7.22], [-1.615, 2.24, 7.226], [-6.414, 7.959, 7.236], [-0.005, 3.372, 7.241], [1.61, 2.267, 7.245], [-6.407, 12.477, 7.245], [-3.209, 4.554, 8.754], [-1.6, 5.631, 8.772], [-4.8, 10.218, 8.81], [-4.825, 5.638, 8.817], [-3.226, 9.04, 8.808], [1.581, 5.624, 8.853], [-6.396, 9.116, 8.852], [-0.029, 4.496, 8.849], [0.004, 0.01, 8.868], [-8.013, 10.248, 8.897], [-1.561, 6.745, 10.301], [-3.268, 3.39, 10.297], [-1.671, 2.286, 10.341], [-4.816, 11.407, 10.35], [-3.158, 7.802, 10.362], [-4.846, 6.727, 10.392], [-6.361, 7.968, 10.456], [-6.402, 12.55, 10.55], [1.588, 2.277, 10.564], [-0.073, 3.379, 10.567], [-4.714, 10.419, 11.979], [-0.761, 5.557, 12.015], [-8.488, 9.797, 12.09], [-5.561, 5.378, 12.185], [-4.452, 7.921, 12.45], [-2.107, 3.171, 12.448], [-3.204, 5.515, 13.592], [-7.103, 7.558, 13.603], [-1.631, 7.76, 13.642], [1.942, 5.427, 13.664], [0.346, 3.09, 13.699], [-5.774, 9.814, 13.905], [-0.601, 5.438, 14.916], [-6.66, 12.195, 14.887], [-8.237, 9.883, 14.979], [-2.729, 9.978, 15.043], [-4.329, 7.713, 15.097], [-2.216, 3.175, 15.112], [0.398, 3.143, 16.361], [-1.692, 7.697, 16.31], [-7.075, 7.678, 16.295], [1.99, 5.408, 16.373], [-3.314, 5.429, 16.356], [-5.43, 9.978, 16.483], [-8.148, 9.929, 17.703], [-0.657, 5.422, 17.65], [-2.761, 9.956, 17.702], [-2.261, 3.158, 17.754], [-4.382, 7.698, 17.736], [-6.562, 12.207, 17.711], [2.004, 5.408, 19.061], [-3.318, 5.426, 19.054], [-5.489, 9.948, 19.109], [0.405, 3.144, 19.071], [-1.718, 7.691, 19.024], [-7.093, 7.68, 19.036], [-6.551, 12.198, 20.457], [-2.255, 3.156, 20.465], [-4.374, 7.688, 20.408], [-0.659, 5.424, 20.364], [-2.787, 9.965, 20.382], [-8.164, 9.941, 20.441], [0.38, 3.138, 21.761], [-1.729, 7.686, 21.654], [-7.041, 7.707, 21.674], [1.993, 5.411, 21.78], [-3.314, 5.417, 21.803], [-5.485, 9.944, 21.849]]}, "structure_relaxed_in_r2scan": {"lattice_angstrom": [[3.205, 4.532, 0.0], [-9.614, 9.064, 0.0], [-3.272, 0.06, 38.202]], "species": ["Al", "Al", "Ta", "Ta", "Al", "Ta", "Al", "Al", "Al", "Al", "Al", "Al", "Ta", "Ta", "Al", "Al", "Al", "P", "Al", "B", "P", "P", "P", "B", "B", "B", "P", "P", "B", "P", "B", "P", "B", "B", "P", "B", "P", "B", "P", "B", "P", "P", "P", "B", "B", "B", "P", "P", "B", "B", "P", "B", "P", "B", "P", "B", "P", "B", "P", "B", "P", "B", "P", "B", "P", "B", "P", "B", "P", "B", "P", "B", "P", "B", "P", "B", "P", "B", "P", "B", "P", "B", "P", "B", "P", "B", "P", "B", "P", "B", "P", "B", "P", "B", "P", "B", "P", "B", "P", "B", "P", "B", "P", "B", "P", "B", "P", "B", "P", "B", "P", "B", "P", "B", "P", "B", "P", "B", "P", "B", "P", "B", "P", "B", "P", "B", "P", "B", "P", "P", "B", "P", "B", "B", "B", "P", "P", "B", "P", "B", "P", "P", "P", "B", "P", "B", "B", "B", "P", "B", "P", "B", "B", "P", "B", "P", "P", "B", "P", "P", "Al", "Al", "Al", "Ta", "Ta", "Al", "Al", "Al", "Al", "Al", "Al", "Ta", "Al", "Ta", "Ta", "Al", "Al", "Al", "Al", "Al", "Al", "Al", "Al", "Al", "Al", "Al", "Ta", "Ta", "Ta", "Al", "Al", "Al", "Al", "Al", "Al", "Al", "Al", "Al", "Ta", "Ta", "Ta", "Al", "Al", "Al", "Al", "Al", "Al"], "cartesian_positions_angstrom": [[-0.567, 0.848, -15.196], [-2.746, 5.371, -15.179], [-1.099, 7.608, -15.153], [-6.565, 7.566, -15.04], [-4.987, 9.88, -14.944], [1.064, 3.102, -15.011], [-1.647, 3.125, -13.942], [-4.074, 7.489, -13.951], [-7.613, 9.857, -13.804], [-5.972, 12.243, -13.809], [0.001, 5.373, -13.679], [-5.433, 5.214, -13.682], [-0.425, 0.941, -12.536], [-2.778, 5.559, -12.528], [-0.841, 7.609, -12.336], [-6.818, 7.543, -12.165], [1.28, 3.186, -12.069], [-3.076, 8.141, -11.989], [-1.311, 3.301, -11.484], [-6.409, 9.065, -10.594], [-8.063, 10.177, -10.547], [-4.78, 10.286, -10.568], [-4.72, 5.675, -10.482], [3.115, 4.537, -10.401], [-3.202, 9.135, -10.365], [-3.179, 4.46, -10.362], [-1.569, 5.629, -10.316], [1.542, 5.634, -10.285], [0.004, 4.496, -10.267], [-6.401, 7.972, -8.909], [-4.796, 11.343, -8.885], [-6.426, 12.427, -8.869], [-4.775, 6.837, -8.861], [1.58, 2.234, -8.843], [-3.2, 7.974, -8.801], [-1.619, 6.825, -8.76], [-3.21, 3.375, -8.766], [-1.608, 2.271, -8.721], [0.004, 3.373, -8.714], [-6.396, 9.06, -7.256], [-4.804, 10.218, -7.252], [-4.806, 5.696, -7.235], [-8.012, 10.166, -7.242], [-6.414, 13.566, -7.234], [-3.202, 9.09, -7.207], [-3.218, 4.548, -7.201], [-1.609, 5.666, -7.185], [1.607, 5.645, -7.167], [-0.004, 4.527, -7.154], [-4.804, 11.327, -5.624], [-6.406, 7.939, -5.629], [-1.61, 6.804, -5.597], [-3.209, 3.4, -5.605], [-4.807, 6.808, -5.615], [-3.206, 7.947, -5.609], [1.602, 2.249, -5.624], [-6.407, 12.451, -5.619], [-1.602, 2.265, -5.59], [0.002, 3.389, -5.583], [-6.409, 9.064, -4.006], [-4.807, 10.197, -4.006], [-3.205, 4.532, -4.006], [-1.602, 5.665, -4.006], [-3.205, 9.064, -4.006], [-4.807, 5.665, -4.006], [0.0, 0.0, -4.006], [-8.012, 10.197, -4.006], [0.0, 4.532, -4.006], [1.602, 5.665, -4.006], [-4.807, 11.33, -2.403], [-6.409, 7.931, -2.403], [-1.602, 6.798, -2.403], [-3.205, 3.399, -2.403], [-4.807, 6.798, -2.403], [-3.205, 7.931, -2.403], [1.602, 2.266, -2.403], [-6.409, 12.463, -2.403], [-1.602, 2.266, -2.403], [0.0, 3.399, -2.403], [-6.409, 9.064, -0.801], [-4.807, 10.197, -0.801], [-3.205, 4.532, -0.801], [-1.602, 5.665, -0.801], [-3.205, 9.064, -0.801], [-4.807, 5.665, -0.801], [0.0, 0.0, -0.801], [-8.012, 10.197, -0.801], [0.0, 4.532, -0.801], [1.602, 5.665, -0.801], [-4.807, 11.33, 0.801], [-6.409, 7.931, 0.801], [-1.602, 6.798, 0.801], [-3.205, 3.399, 0.801], [-4.807, 6.798, 0.801], [-3.205, 7.931, 0.801], [1.602, 2.266, 0.801], [-6.409, 12.463, 0.801], [-1.602, 2.266, 0.801], [0.0, 3.399, 0.801], [-6.409, 9.064, 2.403], [-4.807, 10.197, 2.403], [-3.205, 4.532, 2.403], [-1.602, 5.665, 2.403], [-3.205, 9.064, 2.403], [-4.807, 5.665, 2.403], [0.0, 0.0, 2.403], [-8.012, 10.197, 2.403], [0.0, 4.532, 2.403], [1.602, 5.665, 2.403], [-4.807, 11.33, 4.006], [-6.409, 7.931, 4.006], [-1.602, 6.798, 4.006], [-3.205, 3.399, 4.006], [-4.807, 6.798, 4.006], [-3.205, 7.931, 4.006], [1.602, 2.266, 4.006], [-6.409, 12.463, 4.006], [-1.602, 2.266, 4.006], [0.0, 3.399, 4.006], [-6.406, 9.073, 5.611], [-4.803, 10.21, 5.608], [-3.202, 4.533, 5.592], [-1.596, 5.657, 5.599], [-3.208, 9.065, 5.602], [-4.81, 5.667, 5.612], [0.006, -0.004, 5.621], [-8.007, 10.205, 5.625], [0.001, 4.517, 5.622], [1.604, 5.655, 5.617], [-3.195, 3.392, 7.177], [-1.594, 6.799, 7.187], [-3.205, 7.924, 7.198], [-4.791, 11.349, 7.207], [-4.82, 6.81, 7.216], [-1.605, 2.236, 7.228], [-6.404, 7.966, 7.23], [0.001, 3.369, 7.238], [1.614, 2.265, 7.245], [-6.398, 12.476, 7.244], [-3.192, 4.572, 8.72], [-1.584, 5.632, 8.767], [-4.781, 10.232, 8.805], [-4.81, 5.646, 8.802], [-3.206, 9.054, 8.793], [1.592, 5.611, 8.854], [-6.379, 9.126, 8.84], [-0.017, 4.494, 8.841], [0.02, 0.003, 8.867], [-8.007, 10.246, 8.89], [-1.543, 6.779, 10.294], [-3.239, 3.395, 10.228], [-1.672, 2.272, 10.333], [-4.783, 11.421, 10.354], [-3.141, 7.815, 10.338], [-4.817, 6.737, 10.401], [-6.329, 7.992, 10.442], [-6.388, 12.541, 10.556], [1.586, 2.268, 10.58], [-0.082, 3.375, 10.55], [-4.603, 10.456, 11.998], [-0.775, 5.517, 12.025], [-8.458, 9.793, 12.1], [-5.469, 5.322, 12.099], [-4.403, 7.95, 12.453], [-2.204, 3.199, 12.443], [-3.22, 5.525, 13.6], [-7.084, 7.602, 13.619], [-1.676, 7.746, 13.604], [1.925, 5.459, 13.646], [0.301, 3.103, 13.686], [-5.756, 9.853, 13.879], [-0.61, 5.433, 14.889], [-6.688, 12.225, 14.842], [-8.247, 9.902, 14.961], [-2.789, 9.957, 15.039], [-4.389, 7.685, 15.064], [-2.28, 3.207, 15.082], [0.37, 3.157, 16.341], [-1.738, 7.699, 16.296], [-7.119, 7.679, 16.285], [1.974, 5.42, 16.353], [-3.36, 5.419, 16.345], [-5.471, 9.959, 16.458], [-8.172, 9.929, 17.691], [-0.686, 5.433, 17.644], [-2.8, 9.945, 17.685], [-2.28, 3.164, 17.739], [-4.42, 7.687, 17.722], [-6.588, 12.206, 17.687], [1.978, 5.409, 19.036], [-3.337, 5.43, 19.043], [-5.5, 9.942, 19.088], [0.38, 3.149, 19.046], [-1.737, 7.692, 19.013], [-7.101, 7.676, 19.017], [-6.566, 12.193, 20.418], [-2.274, 3.165, 20.435], [-4.402, 7.679, 20.391], [-0.672, 5.43, 20.345], [-2.81, 9.953, 20.366], [-8.185, 9.937, 20.426], [0.366, 3.146, 21.726], [-1.756, 7.677, 21.646], [-7.075, 7.691, 21.653], [1.975, 5.426, 21.746], [-3.333, 5.409, 21.795], [-5.505, 9.938, 21.827]]}}, {"contact_face": "(101)", "contact_strains_percent": [6.5, -4.8], "area_angstrom2": 72.6, "formula": "Al48B60P60Ta12", "electron_barrier_eV": 1.07, "hole_barrier_eV": 0.88, "interface_energy_J_per_m2": 1.89, "k_mesh": [4, 4, 1], "largest_force_eV_per_angstrom": 0.091, "relaxation_settled": true, "thickest_mixed_layer_angstrom": 0.0, "contact_atoms": 60, "contact_atoms_over_3.6_angstrom_from_the_semiconductors": 39, "structure_from_the_learned_potential": {"lattice_angstrom": [[-6.409, 4.532, 0.0], [-3.205, -9.064, 0.0], [2.141, -1.108, 32.839]], "species": ["Ta", "Ta", "Ta", "Ta", "Al", "Al", "Al", "Al", "Al", "Al", "Al", "Al", "Al", "Al", "Al", "Al", "P", "B", "B", "B", "B", "P", "P", "P", "P", "B", "P", "P", "P", "B", "P", "B", "B", "B", "B", "P", "B", "P", "B", "P", "B", "P", "B", "P", "B", "P", "B", "P", "B", "P", "B", "P", "B", "P", "B", "P", "B", "P", "B", "P", "B", "P", "B", "P", "B", "P", "B", "P", "B", "P", "B", "P", "B", "P", "B", "P", "B", "P", "B", "P", "B", "P", "B", "P", "B", "P", "B", "P", "B", "P", "B", "P", "B", "P", "B", "P", "B", "P", "B", "P", "B", "P", "B", "P", "B", "P", "B", "P", "B", "P", "B", "P", "B", "P", "B", "P", "B", "B", "B", "P", "B", "P", "P", "P", "B", "P", "P", "P", "P", "P", "B", "P", "B", "B", "B", "B", "Al", "Al", "Al", "Al", "Al", "Al", "Al", "Al", "Al", "Al", "Al", "Al", "Ta", "Ta", "Ta", "Ta", "Al", "Al", "Al", "Al", "Al", "Al", "Al", "Al", "Al", "Al", "Al", "Al", "Ta", "Ta", "Ta", "Ta", "Al", "Al", "Al", "Al", "Al", "Al", "Al", "Al", "Al", "Al", "Al", "Al"], "cartesian_positions_angstrom": [[-2.453, -2.99, -12.936], [-6.4, -3.008, -12.933], [-3.972, -7.542, -12.935], [-4.815, 1.526, -12.871], [-4.272, -4.885, -12.198], [-8.242, -4.882, -12.192], [-2.656, -0.358, -12.117], [-6.677, -0.367, -12.08], [-6.905, 2.36, -11.203], [-5.963, -6.764, -11.159], [-8.4, -2.278, -11.146], [-4.415, -2.325, -11.126], [-2.298, -3.898, -10.338], [-4.015, -8.38, -10.321], [-4.797, 0.625, -10.252], [-6.406, -3.691, -10.245], [-3.25, -1.118, -8.888], [-7.928, -2.257, -8.882], [-1.645, -2.317, -8.85], [-4.85, -2.299, -8.85], [-4.771, -6.826, -8.872], [-3.156, -5.65, -8.852], [-6.352, -1.036, -8.839], [-6.445, 3.37, -8.843], [-6.415, -5.683, -8.836], [-4.815, 2.239, -8.776], [-7.988, -3.397, -7.269], [-4.796, -3.416, -7.246], [-4.81, -7.919, -7.24], [-3.215, 0.008, -7.226], [-1.607, -3.392, -7.215], [-3.207, -9.045, -7.217], [-3.19, -4.542, -7.201], [-6.395, -4.536, -7.189], [-6.399, 0.029, -7.188], [-4.806, 1.161, -7.176], [-4.8, -2.27, -5.627], [-6.405, -5.668, -5.602], [-4.803, 2.278, -5.584], [-6.407, -1.135, -5.616], [-1.599, -2.258, -5.61], [-3.203, -5.672, -5.612], [-4.807, -6.801, -5.612], [-3.2, -1.129, -5.622], [-8.008, -2.273, -5.627], [-6.405, 3.408, -5.615], [-3.205, 0.0, -4.006], [-4.807, -3.399, -4.006], [-6.409, -4.532, -4.006], [-4.807, 1.133, -4.006], [0.0, 0.0, -4.006], [-1.602, -3.399, -4.006], [-3.205, -4.532, -4.006], [-1.602, 1.133, -4.006], [-6.409, 0.0, -4.006], [-8.012, -3.399, -4.006], [-4.807, -6.798, -2.403], [-3.205, -1.133, -2.403], [-4.807, -2.266, -2.403], [-6.409, -5.665, -2.403], [-8.012, -2.266, -2.403], [-6.409, 3.399, -2.403], [-1.602, -2.266, -2.403], [-3.205, -5.665, -2.403], [-4.807, 2.266, -2.403], [-6.409, -1.133, -2.403], [-3.205, -4.532, -0.801], [-1.602, 1.133, -0.801], [-3.205, 0.0, -0.801], [-4.807, -3.399, -0.801], [-6.409, 0.0, -0.801], [-8.012, -3.399, -0.801], [0.0, 0.0, -0.801], [-1.602, -3.399, -0.801], [-6.409, -4.532, -0.801], [-4.807, 1.133, -0.801], [-1.602, -2.266, 0.801], [-3.205, -5.665, 0.801], [-4.807, -6.798, 0.801], [-3.205, -1.133, 0.801], [-4.807, 2.266, 0.801], [-6.409, -1.133, 0.801], [-8.012, -2.266, 0.801], [-6.409, 3.399, 0.801], [-4.807, -2.266, 0.801], [-6.409, -5.665, 0.801], [0.0, 0.0, 2.403], [-1.602, -3.399, 2.403], [-3.205, -4.532, 2.403], [-1.602, 1.133, 2.403], [-6.409, -4.532, 2.403], [-4.807, 1.133, 2.403], [-6.409, 0.0, 2.403], [-8.012, -3.399, 2.403], [-3.205, 0.0, 2.403], [-4.807, -3.399, 2.403], [-8.012, -2.266, 4.006], [-6.409, 3.399, 4.006], [-1.602, -2.266, 4.006], [-3.205, -5.665, 4.006], [-4.807, -2.266, 4.006], [-6.409, -5.665, 4.006], [-4.807, 2.266, 4.006], [-6.409, -1.133, 4.006], [-4.807, -6.798, 4.006], [-3.205, -1.133, 4.006], [-6.414, 0.004, 5.61], [-8.011, -3.398, 5.623], [-0.002, -0.007, 5.617], [-1.606, -3.392, 5.61], [-3.212, -0.008, 5.619], [-4.809, -3.385, 5.633], [-6.407, -4.532, 5.621], [-4.811, 1.12, 5.583], [-3.205, -4.522, 5.606], [-1.605, 1.118, 5.601], [-4.807, 2.228, 7.163], [-4.796, -6.816, 7.181], [-8.015, -2.232, 7.205], [-3.218, -5.665, 7.204], [-1.616, -2.265, 7.218], [-6.417, -5.705, 7.22], [-6.399, 3.378, 7.233], [-6.422, -1.103, 7.24], [-4.828, -2.242, 7.258], [-3.207, -1.115, 7.266], [-4.807, 1.144, 8.795], [-4.723, -7.909, 8.819], [-1.688, -3.404, 8.828], [-7.978, -3.384, 8.826], [-3.276, -4.592, 8.819], [-4.877, -3.458, 8.853], [-6.468, -4.617, 8.83], [-9.546, -4.576, 8.855], [-6.432, 0.027, 8.863], [-3.153, 0.037, 8.896], [-4.954, 3.101, 10.238], [-4.136, -6.003, 10.349], [-2.545, -1.573, 10.358], [-6.588, -1.516, 10.418], [-2.829, 1.143, 11.17], [-6.921, 1.19, 11.174], [-4.537, -3.196, 11.238], [-8.471, -3.219, 11.251], [-6.262, -5.154, 11.999], [-0.642, -0.64, 12.09], [-2.24, -5.158, 12.186], [-4.67, -0.632, 12.228], [-4.907, 2.014, 12.872], [-4.095, -7.059, 12.937], [-2.523, -2.521, 12.954], [-6.506, -2.52, 12.988], [-6.702, 0.113, 13.864], [-8.298, -4.441, 13.826], [-2.677, 0.099, 13.849], [-4.323, -4.432, 13.828], [-4.533, -1.805, 14.718], [-6.157, -6.316, 14.639], [-6.938, 2.745, 14.661], [-8.551, -1.802, 14.7], [-4.772, 0.853, 15.556], [-6.377, -3.689, 15.568], [-3.963, -8.221, 15.565], [-2.386, -3.68, 15.553], [-8.194, -5.587, 16.414], [-6.588, -1.05, 16.43], [-4.196, -5.588, 16.409], [-2.582, -1.049, 16.432], [-6.82, 1.588, 17.275], [-8.401, -2.953, 17.292], [-2.806, 1.579, 17.281], [-4.396, -2.95, 17.297], [-4.627, -0.315, 18.187], [-6.228, -4.839, 18.143], [-0.627, -0.312, 18.179], [-2.237, -4.833, 18.134], [-4.89, 2.331, 18.988], [-6.473, -2.202, 19.004], [-4.088, -6.737, 18.987], [-2.474, -2.201, 19.028]]}, "structure_relaxed_in_r2scan": {"lattice_angstrom": [[-6.409, 4.532, 0.0], [-3.205, -9.064, 0.0], [2.151, -1.161, 32.841]], "species": ["Ta", "Ta", "Ta", "Ta", "Al", "Al", "Al", "Al", "Al", "Al", "Al", "Al", "Al", "Al", "Al", "Al", "P", "B", "B", "B", "B", "P", "P", "P", "P", "B", "P", "P", "P", "B", "P", "B", "B", "B", "B", "P", "B", "P", "B", "P", "B", "P", "B", "P", "B", "P", "B", "P", "B", "P", "B", "P", "B", "P", "B", "P", "B", "P", "B", "P", "B", "P", "B", "P", "B", "P", "B", "P", "B", "P", "B", "P", "B", "P", "B", "P", "B", "P", "B", "P", "B", "P", "B", "P", "B", "P", "B", "P", "B", "P", "B", "P", "B", "P", "B", "P", "B", "P", "B", "P", "B", "P", "B", "P", "B", "P", "B", "P", "B", "P", "B", "P", "B", "P", "B", "P", "B", "B", "B", "P", "B", "P", "P", "P", "B", "P", "P", "P", "P", "P", "B", "P", "B", "B", "B", "B", "Al", "Al", "Al", "Al", "Al", "Al", "Al", "Al", "Al", "Al", "Al", "Al", "Ta", "Ta", "Ta", "Ta", "Al", "Al", "Al", "Al", "Al", "Al", "Al", "Al", "Al", "Al", "Al", "Al", "Ta", "Ta", "Ta", "Ta", "Al", "Al", "Al", "Al", "Al", "Al", "Al", "Al", "Al", "Al", "Al", "Al"], "cartesian_positions_angstrom": [[-2.477, -2.968, -12.974], [-6.39, -3.005, -12.966], [-3.948, -7.534, -12.951], [-4.823, 1.538, -12.851], [-4.279, -4.853, -12.169], [-8.227, -4.87, -12.198], [-2.648, -0.331, -12.094], [-6.688, -0.354, -12.057], [-6.972, 2.427, -11.205], [-5.955, -6.684, -11.193], [-8.334, -2.265, -11.128], [-4.422, -2.281, -11.141], [-2.325, -3.925, -10.365], [-3.97, -8.339, -10.332], [-4.807, 0.65, -10.24], [-6.31, -3.773, -10.29], [-3.272, -1.155, -8.861], [-7.939, -2.239, -8.862], [-1.649, -2.309, -8.864], [-4.86, -2.322, -8.832], [-4.774, -6.816, -8.868], [-3.152, -5.655, -8.829], [-6.343, -1.062, -8.825], [-6.451, 3.362, -8.821], [-6.419, -5.707, -8.798], [-4.826, 2.253, -8.77], [-7.988, -3.4, -7.264], [-4.808, -3.428, -7.232], [-4.809, -7.923, -7.238], [-3.224, 0.008, -7.226], [-1.617, -3.393, -7.224], [-3.21, -9.047, -7.216], [-3.199, -4.54, -7.197], [-6.402, -4.544, -7.179], [-6.406, 0.027, -7.193], [-4.816, 1.159, -7.174], [-4.809, -2.269, -5.625], [-6.41, -5.672, -5.593], [-4.806, 2.275, -5.582], [-6.413, -1.132, -5.615], [-1.604, -2.26, -5.616], [-3.204, -5.674, -5.609], [-4.808, -6.803, -5.611], [-3.205, -1.13, -5.62], [-8.009, -2.275, -5.626], [-6.407, 3.406, -5.611], [-3.205, 0.0, -4.006], [-4.807, -3.399, -4.006], [-6.409, -4.532, -4.006], [-4.807, 1.133, -4.006], [0.0, 0.0, -4.006], [-1.602, -3.399, -4.006], [-3.205, -4.532, -4.006], [-1.602, 1.133, -4.006], [-6.409, 0.0, -4.006], [-8.012, -3.399, -4.006], [-4.807, -6.798, -2.403], [-3.205, -1.133, -2.403], [-4.807, -2.266, -2.403], [-6.409, -5.665, -2.403], [-8.012, -2.266, -2.403], [-6.409, 3.399, -2.403], [-1.602, -2.266, -2.403], [-3.205, -5.665, -2.403], [-4.807, 2.266, -2.403], [-6.409, -1.133, -2.403], [-3.205, -4.532, -0.801], [-1.602, 1.133, -0.801], [-3.205, 0.0, -0.801], [-4.807, -3.399, -0.801], [-6.409, 0.0, -0.801], [-8.012, -3.399, -0.801], [0.0, 0.0, -0.801], [-1.602, -3.399, -0.801], [-6.409, -4.532, -0.801], [-4.807, 1.133, -0.801], [-1.602, -2.266, 0.801], [-3.205, -5.665, 0.801], [-4.807, -6.798, 0.801], [-3.205, -1.133, 0.801], [-4.807, 2.266, 0.801], [-6.409, -1.133, 0.801], [-8.012, -2.266, 0.801], [-6.409, 3.399, 0.801], [-4.807, -2.266, 0.801], [-6.409, -5.665, 0.801], [0.0, 0.0, 2.403], [-1.602, -3.399, 2.403], [-3.205, -4.532, 2.403], [-1.602, 1.133, 2.403], [-6.409, -4.532, 2.403], [-4.807, 1.133, 2.403], [-6.409, 0.0, 2.403], [-8.012, -3.399, 2.403], [-3.205, 0.0, 2.403], [-4.807, -3.399, 2.403], [-8.012, -2.266, 4.006], [-6.409, 3.399, 4.006], [-1.602, -2.266, 4.006], [-3.205, -5.665, 4.006], [-4.807, -2.266, 4.006], [-6.409, -5.665, 4.006], [-4.807, 2.266, 4.006], [-6.409, -1.133, 4.006], [-4.807, -6.798, 4.006], [-3.205, -1.133, 4.006], [-6.414, 0.012, 5.608], [-8.007, -3.394, 5.619], [0.002, -0.004, 5.62], [-1.607, -3.384, 5.61], [-3.211, -0.003, 5.622], [-4.808, -3.379, 5.63], [-6.404, -4.528, 5.621], [-4.81, 1.126, 5.582], [-3.205, -4.517, 5.607], [-1.602, 1.122, 5.597], [-4.803, 2.238, 7.159], [-4.785, -6.804, 7.17], [-8.001, -2.221, 7.202], [-3.206, -5.659, 7.198], [-1.621, -2.257, 7.224], [-6.412, -5.699, 7.219], [-6.398, 3.381, 7.235], [-6.416, -1.092, 7.232], [-4.831, -2.234, 7.26], [-3.207, -1.111, 7.27], [-4.802, 1.148, 8.782], [-4.713, -7.912, 8.786], [-1.69, -3.41, 8.82], [-7.975, -3.382, 8.781], [-3.272, -4.587, 8.815], [-4.86, -3.47, 8.811], [-6.464, -4.592, 8.817], [-9.538, -4.548, 8.843], [-6.424, 0.045, 8.865], [-3.145, 0.065, 8.908], [-4.964, 3.09, 10.222], [-4.11, -6.024, 10.317], [-2.573, -1.592, 10.373], [-6.624, -1.465, 10.446], [-2.818, 1.068, 11.183], [-6.926, 1.169, 11.208], [-4.56, -3.185, 11.194], [-8.458, -3.224, 11.222], [-6.258, -5.156, 11.979], [-0.655, -0.638, 12.09], [-2.246, -5.159, 12.148], [-4.689, -0.643, 12.225], [-4.9, 2.011, 12.866], [-4.084, -7.054, 12.919], [-2.542, -2.497, 12.97], [-6.513, -2.523, 12.996], [-6.712, 0.109, 13.85], [-8.288, -4.457, 13.81], [-2.683, 0.102, 13.853], [-4.322, -4.433, 13.805], [-4.544, -1.808, 14.71], [-6.149, -6.311, 14.638], [-6.945, 2.744, 14.669], [-8.552, -1.8, 14.689], [-4.777, 0.838, 15.559], [-6.379, -3.705, 15.566], [-3.965, -8.231, 15.566], [-2.389, -3.688, 15.548], [-8.189, -5.608, 16.408], [-6.593, -1.061, 16.42], [-4.19, -5.609, 16.41], [-2.592, -1.053, 16.436], [-6.818, 1.573, 17.265], [-8.397, -2.976, 17.284], [-2.801, 1.563, 17.275], [-4.394, -2.96, 17.286], [-4.636, -0.344, 18.191], [-6.225, -4.865, 18.142], [-0.62, -0.345, 18.181], [-2.238, -4.86, 18.129], [-4.892, 2.3, 18.988], [-6.472, -2.23, 19.02], [-4.069, -6.773, 18.991], [-2.474, -2.22, 19.041]]}}], "notes_on_the_results": {"notes": ["the search could add or remove atoms at the chemical potentials given, as if from a reservoir, and the interface energy includes what that gained; had the two crystals been their only source, with pure elements left over, the same cells would give 2.14 J/m², or less if those elements reacted in turn"]}, "run_times": ["structure search with the learned potential PET-MAD, 3 runs (180 to 207 atoms): 849 to 1,513 s each on 16 vCPUs (AMD EPYC).", "r²SCAN relaxation in our DFT code, 3 runs (180 to 207 atoms): 68 to 131 s each on 16 vCPUs (AMD EPYC).", "r²SCAN single point in our DFT code (190 atoms): 511 s on 16 vCPUs (AMD EPYC).", "r²SCAN single point in our DFT code, 2 runs (180 to 207 atoms): 99 to 124 s each on 16 vCPUs (AMD EPYC)."]}